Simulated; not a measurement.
{"film": "organosilicate glass (SiCOH) with one methyl group to each Si", "guest": "Sn", "method": "Plane-wave PAW DFT in our DFT code, at Γ, in fixed periodic cells with one added atom of the guest. Many starts were proposed by a learned potential, and r²SCAN found every structure here, with a cutoff of 330 eV, coarse grids and a held total spin. Energies are single points at those structures, with a free spin and the program's search for lower electronic states, in r²SCAN, r²SCAN+rVV10 and PBEsol at 570 eV, and in HSE06 and DD-PBE0 at 510 eV. (The cutoffs are smooth, and the program's warnings quote their upper ends, 10% higher.) Another method may prefer another site, spin or path than r²SCAN's. DD-PBE0 is PBE0 with 1/ε∞ of exact exchange, here 0.47. A full shell with a wide gap was tested for a magnetic state only in r²SCAN. There is no spin–orbit coupling, and no thermal or zero-point term. A cell's highest filled and lowest empty Kohn–Sham levels are given where they lie at the guest, shifted for its images, which can put them outside the gap.", "cells": "The film is modelled by 5 periodic cells, with no surface, which were chosen from 12 for a low energy and a wide gap. Each was built from chosen groups, with no dangling bond, by Wooten, Winer and Weaire's bond switching on our own rough springs, at a chosen 1.3 g/cm³, so its chemistry is assumed, and a deposited film has more defects. The learned potential PET-MAD-S 1.6 then relaxed each, with or without a brief anneal, and kept whichever of 70 or more local disturbances lowered it, and r²SCAN+rVV10 relaxed it to zero stress. This record uses 3 of them.", "check_against_measurements": "We found no measured energy of solution or charge level to check these against. Ten ions' bonds in silica, two silicate glasses and As₂Se₃ were a mean of 3.7% from those in X-ray absorption, and mostly too long, which missed our mark of 3%. The measured ions have compensating charges nearby, which these lack, and six are in a glass of another composition.", "known_errors": "Cells scatter by a median 0.14 eV, and in 10 trials another seed's first search moved the stablest energy by a mean of 0.15 eV (each about 6% of a typical one), and at worst by 0.65 eV. In cells four times as large, 9 energies at charge +1 moved by a mean of 0.02 eV (about 1%), 16 at +2 by 0.10 eV (2%), and 10 at higher charges by 0.25 eV (5%), and at worst by 0.53 eV. About a tenth of charged sites have a potential that is centred away from the guest, and can be further off. VASP's r²SCAN, at the same structures, differed from 21 energies of solution by a mean of 0.04 eV (1.5%). A search twice as hard found a site over 0.1 eV lower for 16 of 81 charges, and ended that much higher for 3. Real films have rarer and deeper sites, and other defects, than a few small cells do, and their density may differ.", "film_alone": {"atoms_in_a_cell": {"Si": 22, "C": 22, "O": 33, "H": 66}, "density_g_per_cm3": 1.5, "r²SCAN_permittivity_at_Γ_as_a_median_of_three_cells": {"static": 3.07, "optical": 2.14}, "gap_at_Γ_eV": {"r²SCAN": 6.06, "r²SCAN+rVV10": 5.91, "PBEsol": 5.47, "HSE06": 6.88, "DD-PBE0": 9.55}}, "definitions": "An energy of solution is that of moving one atom from its own crystal (white (β) Sn, relaxed in each semilocal method on a dense mesh), or from the vacuum, to the lowest site found in a cell. Any electrons go to or from the middle of that method's gap. A real contact sets another Fermi level, and each eV higher adds the charge × 1 eV, so a negative energy needn't mean that the metal dissolves. A charge is the whole cell's, and needn't be the guest's oxidation state. Its images are corrected by Kumagai and Oba's scheme. Charges from 0 to +2 were tried. A learned potential relaxed over 100 starts in a cell, in its voids and its bonds, and at each charge r²SCAN relaxed the lowest few and some others. The guest replaces no atom, so a slow reaction with the film could end lower. A charge has values only if r²SCAN leaves no loose electron, hole or spin in the film in at least half of the cells, though the film's own bonds may take up or give a pair of electrons. A level under 0 or over the gap lies in a band. Two of the film's atoms count as bonded up to 0.33 Å over their covalent radii's sum, unless both are Si, Ge, B or P and they share two or more N, O or C neighbours. A bond is listed as broken or made only if their distance also changes by over 0.5 Å, and a metal's contacts with metals, Si or Ge aren't listed.", "stablest_charge_at_mid-gap": {"r²SCAN": "0", "r²SCAN+rVV10": "0", "PBEsol": "0", "HSE06": "0", "DD-PBE0": "0"}, "references'_moments_μB": {"the_free_atom": 2.0}, "mean_charge_levels_over_the_valence_edge_eV": {"r²SCAN": {"+2/+1": 1.6, "+1/0": 2.4}, "r²SCAN+rVV10": {"+2/+1": 1.62, "+1/0": 2.41}, "PBEsol": {"+2/+1": 1.62, "+1/0": 2.13}, "HSE06": {"+2/+1": 2.24, "+1/0": 3.07}, "DD-PBE0": {"+2/+1": 3.77, "+1/0": 4.67}}, "methods_agree_on": {"the_stablest_charge": true, "the_sign_from_its_crystal": true, "the_sign_from_the_free_atom": true}, "by_charge": {"+1": {"mean_from_its_crystal_eV": {"r²SCAN": 2.79, "r²SCAN+rVV10": 2.63, "PBEsol": 2.92}, "mean_from_the_free_atom_eV": {"r²SCAN": -0.34, "r²SCAN+rVV10": -0.76, "PBEsol": -0.65, "HSE06": -0.3, "DD-PBE0": -0.51}, "r²SCAN_lowest_sites": {"cell 1": {"charge_correction_in_that_eV": 0.51, "film's_bonds_changed": "none", "neighbours_Å": "O 2.33, O 2.40", "guest's_Bader_charge_e": 0.84, "cell's_moment_μB": 1.0, "guest's_Hirshfeld_moment_μB": 0.74, "highest_filled_level": {"over_the_film's_valence_edge_eV": 1.66, "share_on_the_guest": 0.61}, "lowest_empty_level": {"over_the_film's_valence_edge_eV": 3.06, "share_on_the_guest": 0.56}}, "cell 2": {"from_its_crystal_eV": 2.9, "charge_correction_in_that_eV": 0.53, "film's_bonds_changed": "none", "neighbours_Å": "O 2.32, O 2.35", "guest's_Bader_charge_e": 0.84, "cell's_moment_μB": 1.0, "guest's_Hirshfeld_moment_μB": 0.75, "highest_filled_level": {"over_the_film's_valence_edge_eV": 1.5, "share_on_the_guest": 0.63}, "lowest_empty_level": {"over_the_film's_valence_edge_eV": 2.92, "share_on_the_guest": 0.55}}, "cell 3": {"charge_correction_in_that_eV": 0.5, "film's_bonds_changed": "none", "neighbours_Å": "O 2.36, O 2.57", "guest's_Bader_charge_e": 0.85, "cell's_moment_μB": 1.0, "guest's_Hirshfeld_moment_μB": 0.73, "highest_filled_level": {"over_the_film's_valence_edge_eV": 1.76, "share_on_the_guest": 0.62}, "lowest_empty_level": {"over_the_film's_valence_edge_eV": 3.49, "share_on_the_guest": 0.57}}}}, "+2": {"mean_from_its_crystal_eV": {"r²SCAN": 4.22, "r²SCAN+rVV10": 3.97, "PBEsol": 4.03}, "mean_from_the_free_atom_eV": {"r²SCAN": 1.09, "r²SCAN+rVV10": 0.58, "PBEsol": 0.46, "HSE06": 0.9, "DD-PBE0": 0.49}, "r²SCAN_lowest_sites": {"cell 1": {"charge_correction_in_that_eV": 2.07, "film's_bonds_changed": "none", "neighbours_Å": "O 2.25, O 2.26, O 2.32, O 2.56", "guest's_Bader_charge_e": 1.51, "cell's_moment_μB": 0, "lowest_empty_level": {"over_the_film's_valence_edge_eV": 2.44, "share_on_the_guest": 0.51}}, "cell 2": {"from_its_crystal_eV": 4.65, "charge_correction_in_that_eV": 2.05, "film's_bonds_changed": "none", "neighbours_Å": "O 2.36, O 2.37, O 2.37, O 2.50", "guest's_Bader_charge_e": 1.54, "cell's_moment_μB": 0, "lowest_empty_level": {"over_the_film's_valence_edge_eV": 2.38, "share_on_the_guest": 0.48}}, "cell 3": {"charge_correction_in_that_eV": 2.06, "film's_bonds_changed": "none", "guest's_Bader_charge_e": 1.52, "cell's_moment_μB": 0, "lowest_empty_level": {"over_the_film's_valence_edge_eV": 2.01, "share_on_the_guest": 0.5}, "atoms_within_3.6_Å_of_the_guest_xyz": "O -0.52 -0.28 2.23; O 0.22 -2.27 -0.43; O -1.89 -1.07 -0.84; O 1.79 -0.41 1.44; Si 1.03 0.01 2.87; H -2.65 1.34 0.78; Si -1.28 -2.58 -1.16; H 0.55 -0.14 -3.08; H -2.37 2.00 -0.85; C -3.05 1.41 -0.23; H 3.15 -0.35 -1.36; Si -3.37 -0.25 -0.96; Si 3.17 -1.22 0.95"}}}}, "doubts": ["The cells are too small for a higher charge, which may be stabler.", "Some of these results are doubtful; see the notes after them."], "notes_on_the_results": {"doubts": ["No lower charge than the stablest was tried."]}, "run_times": ["the guest's starting places, by geometry alone, 3 runs: 15 to 16 s each on 4 vCPUs (AMD EPYC).", "relaxations with a learned potential, and not DFT, 18 runs (144 atoms): 7 to 41 s each on one shared H100.", "relaxations at each charge, in r²SCAN at the searches' cutoff, in our DFT code, 3 runs (144 atoms): 1,167 to 5,630 s each on 8 vCPUs (AMD EPYC, AMD EPYC 9755, Intel Xeon).", "single points in r²SCAN, then r²SCAN+rVV10, then PBEsol, with the search for lower states, in our DFT code, 12 runs (143 to 144 atoms): 48 to 521 s each on 8 vCPUs (AMD EPYC, AMD EPYC 9755, Intel Xeon).", "single points in HSE06, then DD-PBE0, with the search for lower states, in our DFT code, 3 runs (143 atoms): 13 to 17 s each on one H200.", "single points in HSE06, then DD-PBE0, with the search for lower states, in our DFT code, 9 runs (144 atoms): 16 to 39 s each on one H100.", "relaxations of the film with the guest taken out, in r²SCAN at the searches' cutoff, in our DFT code, 3 runs (143 atoms): 445 to 475 s each on 4 vCPUs (AMD EPYC 9755, Intel Xeon).", "single points in r²SCAN, with the search for lower states, in our DFT code, 2 runs (143 atoms): 43 to 149 s each on 8 vCPUs (AMD EPYC 9755, Intel Xeon).", "relaxations at each charge, in r²SCAN at the searches' cutoff, in our DFT code (144 atoms): 309 s on 4 vCPUs (AMD EPYC 9755).", "the free atom in r²SCAN, in our DFT code (1 atoms): 185 s on 8 vCPUs (AMD EPYC).", "the free atom in r²SCAN+rVV10, in our DFT code (1 atoms): 380 s on 8 vCPUs (AMD EPYC).", "the free atom in PBEsol, in our DFT code (1 atoms): 100 s on 8 vCPUs (AMD EPYC).", "the free atom in HSE06, in our DFT code (1 atoms): 107 s on 8 vCPUs (AMD EPYC).", "the free atom in DD-PBE0, in our DFT code (1 atoms): 103 s on 8 vCPUs (AMD EPYC).", "the guest's own crystal, relaxed in r²SCAN, in our DFT code (4 atoms): 27 s on 8 vCPUs (AMD EPYC).", "the guest's own crystal, relaxed in r²SCAN+rVV10, in our DFT code (4 atoms): 42 s on 8 vCPUs (AMD EPYC).", "the guest's own crystal, relaxed in PBEsol, in our DFT code (4 atoms): 17 s on 8 vCPUs (AMD EPYC)."]}